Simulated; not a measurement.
{"series": "Light impurities in β-Ta, at vacancies", "what_changes": "the guest", "about": "These values are gathered from the members' own records, and the series may have further members that aren't given here. A pair of members is compared in the methods that have both. The methods disagree on it if two put it in opposite orders, each by more than any stated margin, and it's otherwise too close to tell if one is within that margin. Signs are counted likewise. A percentage is null where the mean size is within the margin. Agreement between methods doesn't show that they're right.", "quantities": [{"quantity": "the static solution energy from the guest's element, with the removed atom going to its own pure element, in eV", "methods_and_checks": [{"for": ["H"], "about": "Calculated in VASP, in an ideal crystal, at r²SCAN's structures, which began from learned potentials' searches. The other methods are single points. A check against measurements of hydrogen in metals met our marks for the heats of solution, solubilities and vacancies' binding or dissociation energies."}, {"for": ["He"], "about": "Calculated in VASP, in an ideal crystal, at r²SCAN's structures, which began from learned potentials' searches. The other methods are single points. A check against measurements of helium in metals had too few cases for a verdict."}, {"for": ["B", "C", "N", "O"], "about": "Calculated in VASP, in an ideal crystal, at r²SCAN's structures, which began from learned potentials' searches. The other methods are single points. A check against measurements of B, C, N or O in metals missed our marks for the heats of solution."}, {"for": ["F", "P", "S", "Cl", "Br", "I"], "about": "Calculated in VASP, in an ideal crystal, at r²SCAN's structures, which began from learned potentials' searches. The other methods are single points. We found no sound measurement for this sort of guest and host, so these values are unchecked."}], "members": [{"member": "H", "note": "The guest's element is taken as H₂ gas. Ta has 5 kinds of site, and its lowest vacancy found is on the Wyckoff site 8i with or without the guest.", "r²SCAN": 2.32, "r²SCAN+rVV10": 2.38, "PBEsol": 2.12, "RPBE": 2.33}, {"member": "He", "note": "The guest's element is taken as He gas. Ta has 5 kinds of site, and its lowest vacancy found is on the Wyckoff site 8i with or without the guest.", "r²SCAN": 4.88, "r²SCAN+rVV10": 4.95, "PBEsol": 4.66, "RPBE": 4.79}, {"member": "B", "note": "The guest's element is taken as α-rhombohedral B. Ta has 5 kinds of site, and its lowest vacancy found is on the Wyckoff site 8i with or without the guest.", "r²SCAN": 0.98, "r²SCAN+rVV10": 0.97, "PBEsol": 0.86, "RPBE": 1.02}, {"member": "C", "note": "The guest's element is taken as diamond, which is not its standard state. Ta has 5 kinds of site, and its lowest vacancy found is on the Wyckoff site 8i alone, and on the site 8j with the guest, so the binding energy includes that move. That vacancy isn't a plain one: with the guest a host atom leaves its site.", "r²SCAN": 1.99, "r²SCAN+rVV10": 2.07, "PBEsol": 1.95, "RPBE": 1.87}, {"member": "N", "note": "The guest's element is taken as N₂ gas. Ta has 5 kinds of site, and its lowest vacancy found is on the Wyckoff site 8i with or without the guest.", "r²SCAN": 0.48, "r²SCAN+rVV10": 0.44, "PBEsol": 0.36, "RPBE": 0.96}, {"member": "O", "note": "The guest's element is taken as O₂ gas. Ta has 5 kinds of site, and its lowest vacancy found is on the Wyckoff site 8i with or without the guest.", "r²SCAN": -1.26, "r²SCAN+rVV10": -1.28, "PBEsol": -1.23, "RPBE": -0.76}, {"member": "F", "note": "The guest's element is taken as F₂ gas. Ta has 5 kinds of site, and its lowest vacancy found is on the Wyckoff site 8i with or without the guest.", "r²SCAN": -0.41, "r²SCAN+rVV10": -0.41, "PBEsol": -0.14, "RPBE": 0.14}, {"member": "P", "note": "The guest's element is taken as P₂ gas, which is not its standard state. Ta has 5 kinds of site, and its lowest vacancy found is on the Wyckoff site 8i with or without the guest.", "r²SCAN": -2.35, "r²SCAN+rVV10": -2.57, "PBEsol": -2.7, "RPBE": -1.8}, {"member": "S", "note": "The guest's element is taken as S₂ gas, which is not its standard state. Ta has 5 kinds of site, and its lowest vacancy found is on the Wyckoff site 8i alone, and on the site 2a with the guest, so the binding energy includes that move.", "r²SCAN": -1.2, "r²SCAN+rVV10": -1.4, "PBEsol": -1.61, "RPBE": -0.76}, {"member": "Cl", "note": "The guest's element is taken as Cl₂ gas. Ta has 5 kinds of site, and its lowest vacancy found is on the Wyckoff site 8i alone, and on the site 2a with the guest, so the binding energy includes that move.", "r²SCAN": 1.42, "r²SCAN+rVV10": 1.25, "PBEsol": 1.17, "RPBE": 1.87}, {"member": "Br", "note": "The guest's element is taken as Br₂ gas, which is not its standard state. Ta has 5 kinds of site, and its lowest vacancy found is on the Wyckoff site 8i with or without the guest.", "r²SCAN": 1.8, "r²SCAN+rVV10": 1.6, "PBEsol": 1.38, "RPBE": 2.2}, {"member": "I", "note": "The guest's element is taken as I₂ gas, which is not its standard state. Ta has 5 kinds of site, and its lowest vacancy found is on the Wyckoff site 8i with or without the guest.", "r²SCAN": 1.61, "r²SCAN+rVV10": 1.33, "PBEsol": 1.12, "RPBE": 2.05}], "agreement": {"margin": 0.03, "all methods": {"on_each_member's_sign": {"agree": 11, "disagree": 1}, "on_each_pair's_order": {"agree": 61, "disagree": 4, "too_close_to_tell": 1}}, "r²SCAN+rVV10 against r²SCAN": {"on_each_member's_sign": {"agree": 12, "disagree": 0}, "on_each_pair's_order": {"agree": 65, "disagree": 1}, "mean_difference": -0.0775, "mean_absolute_difference_as_percent_of_the_mean_size": 6.5, "mean_absolute_difference_in_changes_between_members_as_percent_of_their_mean_size": 6.6}, "PBEsol against r²SCAN": {"on_each_member's_sign": {"agree": 12, "disagree": 0}, "on_each_pair's_order": {"agree": 64, "disagree": 2}, "mean_difference": -0.193, "mean_absolute_difference_as_percent_of_the_mean_size": 14.1, "mean_absolute_difference_in_changes_between_members_as_percent_of_their_mean_size": 11.1}, "RPBE against r²SCAN": {"on_each_member's_sign": {"agree": 11, "disagree": 1}, "on_each_pair's_order": {"agree": 62, "disagree": 2, "too_close_to_tell": 2}, "mean_difference": 0.304, "mean_absolute_difference_as_percent_of_the_mean_size": 19.7, "mean_absolute_difference_in_changes_between_members_as_percent_of_their_mean_size": 12.7}}}, {"quantity": "the static binding energy of an interstitial guest to the vacancy, positive where they attract, in eV", "methods_and_checks": [{"for": ["H"], "about": "Calculated in VASP, in an ideal crystal, at r²SCAN's structures, which began from learned potentials' searches. The other methods are single points. A check against measurements of hydrogen in metals met our marks for the heats of solution, solubilities and vacancies' binding or dissociation energies."}, {"for": ["He"], "about": "Calculated in VASP, in an ideal crystal, at r²SCAN's structures, which began from learned potentials' searches. The other methods are single points. A check against measurements of helium in metals had too few cases for a verdict."}, {"for": ["B", "C", "N", "O"], "about": "Calculated in VASP, in an ideal crystal, at r²SCAN's structures, which began from learned potentials' searches. The other methods are single points. A check against measurements of B, C, N or O in metals missed our marks for the heats of solution."}, {"for": ["F", "P", "S", "Cl", "Br", "I"], "about": "Calculated in VASP, in an ideal crystal, at r²SCAN's structures, which began from learned potentials' searches. The other methods are single points. We found no sound measurement for this sort of guest and host, so these values are unchecked."}], "members": [{"member": "H", "note": "Ta has 5 kinds of site, and its lowest vacancy found is on the Wyckoff site 8i with or without the guest.", "r²SCAN": 0.23, "r²SCAN+rVV10": 0.24, "PBEsol": 0.23, "RPBE": 0.22}, {"member": "He", "note": "Ta has 5 kinds of site, and its lowest vacancy found is on the Wyckoff site 8i with or without the guest.", "r²SCAN": 1.47, "r²SCAN+rVV10": 1.48, "PBEsol": 1.41, "RPBE": 1.54}, {"member": "B", "note": "Ta has 5 kinds of site, and its lowest vacancy found is on the Wyckoff site 8i with or without the guest.", "r²SCAN": 1.79, "r²SCAN+rVV10": 1.9, "PBEsol": 1.85, "RPBE": 1.59}, {"member": "C", "note": "Ta has 5 kinds of site, and its lowest vacancy found is on the Wyckoff site 8i alone, and on the site 8j with the guest, so the binding energy includes that move. That vacancy isn't a plain one: with the guest a host atom leaves its site.", "r²SCAN": 0.34, "r²SCAN+rVV10": 0.36, "PBEsol": 0.4, "RPBE": 0.38}, {"member": "N", "note": "Ta has 5 kinds of site, and its lowest vacancy found is on the Wyckoff site 8i with or without the guest.", "r²SCAN": 0.66, "r²SCAN+rVV10": 0.66, "PBEsol": 0.61, "RPBE": 0.55}, {"member": "O", "note": "Ta has 5 kinds of site, and its lowest vacancy found is on the Wyckoff site 8i with or without the guest.", "r²SCAN": 0.61, "r²SCAN+rVV10": 0.62, "PBEsol": 0.6, "RPBE": 0.65}, {"member": "F", "note": "Ta has 5 kinds of site, and its lowest vacancy found is on the Wyckoff site 8i with or without the guest.", "r²SCAN": 1.7, "r²SCAN+rVV10": 1.72, "PBEsol": 1.7, "RPBE": 1.75}, {"member": "P", "note": "Ta has 5 kinds of site, and its lowest vacancy found is on the Wyckoff site 8i with or without the guest.", "r²SCAN": 4.07, "r²SCAN+rVV10": 4.23, "PBEsol": 4.18, "RPBE": 3.74}, {"member": "S", "note": "Ta has 5 kinds of site, and its lowest vacancy found is on the Wyckoff site 8i alone, and on the site 2a with the guest, so the binding energy includes that move.", "r²SCAN": 3.17, "r²SCAN+rVV10": 3.28, "PBEsol": 3.22, "RPBE": 2.99}, {"member": "Cl", "note": "Ta has 5 kinds of site, and its lowest vacancy found is on the Wyckoff site 8i alone, and on the site 2a with the guest, so the binding energy includes that move.", "r²SCAN": 3.37, "r²SCAN+rVV10": 3.45, "PBEsol": 3.31, "RPBE": 3.26}, {"member": "Br", "note": "Ta has 5 kinds of site, and its lowest vacancy found is on the Wyckoff site 8i with or without the guest.", "r²SCAN": 4.76, "r²SCAN+rVV10": 4.89, "PBEsol": 4.72, "RPBE": 4.54}, {"member": "I", "note": "Ta has 5 kinds of site, and its lowest vacancy found is on the Wyckoff site 8i with or without the guest.", "r²SCAN": 6.49, "r²SCAN+rVV10": 6.65, "PBEsol": 6.34, "RPBE": 6.12}], "agreement": {"margin": 0.03, "all methods": {"on_each_member's_sign": {"agree": 12, "disagree": 0}, "on_each_pair's_order": {"agree": 64, "disagree": 2}}, "r²SCAN+rVV10 against r²SCAN": {"on_each_member's_sign": {"agree": 12, "disagree": 0}, "on_each_pair's_order": {"agree": 66, "disagree": 0}, "mean_difference": 0.0683, "mean_absolute_difference_as_percent_of_the_mean_size": 2.9, "mean_absolute_difference_in_changes_between_members_as_percent_of_their_mean_size": 3.2}, "PBEsol against r²SCAN": {"on_each_member's_sign": {"agree": 12, "disagree": 0}, "on_each_pair's_order": {"agree": 65, "disagree": 0, "too_close_to_tell": 1}, "mean_difference": -0.0075, "mean_absolute_difference_as_percent_of_the_mean_size": 2.3, "mean_absolute_difference_in_changes_between_members_as_percent_of_their_mean_size": 3.6}, "RPBE against r²SCAN": {"on_each_member's_sign": {"agree": 12, "disagree": 0}, "on_each_pair's_order": {"agree": 64, "disagree": 2}, "mean_difference": -0.111, "mean_absolute_difference_as_percent_of_the_mean_size": 6.0, "mean_absolute_difference_in_changes_between_members_as_percent_of_their_mean_size": 7.8}}}]}